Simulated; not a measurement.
{"formula": "CuGaSiSe4", "space_group": "I-4", "property": "spin–orbit splittings at the band edges", "method": {"name": "r²SCAN with spin–orbit coupling", "program": "dft", "known_error": "In our tests on 11 semiconductors with no atom heavier than tellurium, r²SCAN's split-off energies were typically 5% under the measured ones (in Carrier and Wei, arXiv:cond-mat/0403409), while its gaps are usually too narrow, and its spin splittings have had only one test against measurement (Sakano et al., arXiv:1205.3005)."}, "notes": ["The bands, and so the gap, were made self-consistent with spin–orbit coupling, with no atom moved.", "The remaining notes are on the crystal's structure and ground state.", "r²SCAN puts Cu's and Ag's filled d levels too high, so such a compound's gap is typically 0.6 to 1.1 eV too narrow, and can close."], "values": {"r²SCAN_gap_without_the_coupling_eV": 1.88, "r²SCAN_gap_with_the_coupling_eV": 1.82, "valence_top_at": "Γ", "conduction_bottom_at": "Γ", "valence_split_off_energy_eV": 0.15, "valence_spin_splitting_meV": 0, "valence_spin_splitting_coefficient_α_eV_Å": 0.12, "conduction_spin_splitting_meV": 0, "conduction_spin_splitting_coefficient_α_eV_Å": "under 0.05"}, "structure": {"cell": {"a": 5.63, "c": 10.279}, "sites": [["Cu", "2a", 0, 0, 0], ["Ga", "2b", 0, 0, 0.5], ["Si", "2c", 0, 0.5, 0.25], ["Se", "8g", 0.2454, 0.2527, 0.1344]], "relaxed_in": "r²SCAN", "starting_structure": "a calculated one, made by putting other elements into a structure from the Materials Project or the Crystallography Open Database and relaxing it with the learned potential PET-OMat"}, "ground_state": {"method": "r²SCAN", "program": "dft", "energy_above_hull_meV_per_atom": 8, "magnetic_order": "none"}, "notes_on_the_results": {"notes": ["Without the coupling, the valence edge at Γ has three levels within 178 meV. With it, the second pair of levels there lies 66 meV lower than the first, and the third 262 meV lower. That fits one threefold level which the crystal field has split, with a split-off energy of 155 meV, though the levels' orbitals weren't examined.", "Without the coupling, the conduction edge isn't a threefold level that lies clear of the other bands, so it gets no split-off energy.", "Spins at the valence edge: the band's two branches lie within 1 meV of each other. Near Γ they part by 2αk, with a linear coefficient α of 0.12 eV Å across [0 0 1] and next to nothing along it. The two branches carry next to no spin.", "Spins at the conduction edge: the band's two branches lie within 1 meV of each other. Near Γ they have no splitting that is linear in k, or one with a coefficient under 0.05 eV Å. The fit gives about 0.016, which is too small to be resolved here."]}, "run_times": {"this_property": ["r²SCAN+SOC single point with band energies (7 atoms, 4×4×4 k-mesh, with a search for the band edges over many further k-points): 20 s on 16 vCPUs (AMD EPYC)."]}}